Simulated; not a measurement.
{"formula": "MnCoGa2", "space_group": "I4/mmm", "property": "magnetic ground state among collinear orders", "method": {"name": "r²SCAN", "program": "dft", "known_error": "On metals of V to Ni other than oxides and halides in our tests, it told rightly whether a magnet has a net moment or is an antiferromagnet in 82 of 96, made strong magnets' net moments 14% too large on average, and gave moments to 13 of 22 that have no magnetic order. Its competing phases and elements may have used any of our builds. Put on one zero, their energies agreed within 0.13 meV per atom in nine of ten, but about one magnetic run in fifty ended in another state."}, "notes": ["The moments are spins alone, and a site's is that within a sphere whose radius is about 0.4 of its atom's shortest bond.", "r²SCAN puts the magnetic metals Cr, Fe and Co too low in energy beside many of their compounds, so one that has been made can seem unstable, most of all where that element is among its competing phases.", "Plain r²SCAN's moments in the antiferromagnetic metals that we tested were about right where the measured ones are large, but 1 to 2 μB too high where those are about 2 μB or less. Plain r²SCAN also gives moments, small or large, to many metals that have no magnetic order."], "caution": "Some of these results are doubtful; see the notes after them.", "values": {"magnetic_order": "antiferromagnetic", "kind_of_order_is_decided_in_this_method": true, "net_moment_μB_per_formula_unit": 0.0, "site_moments_μB": {"Mn": [3.5, -3.5], "Co": [1.33, -1.33]}, "list_of_orders": [{"order": "the ground state's order (spins opposed in none of the Co–Mn pairs at 2.71 Å, all at 3.58 Å, none of the Mn–Mn pairs at 3.83 Å and none at 7.16 Å)", "energy_meV_per_magnetic_atom": -76}, {"order": "spins opposed in half of the Co–Mn pairs at 2.71 Å, all at 3.58 Å, all of the Mn–Mn pairs at 3.83 Å and none at 7.16 Å", "energy_meV_per_magnetic_atom": -40}, {"order": "parallel spins", "energy_meV_per_magnetic_atom": 0}]}, "measured": ["Measured on CoMnGa2 (Fm-3m): saturation moment per atom 0.335 μB (5 K, magnetometry)."], "structure": {"cell": {"a": 3.804, "c": 7.228}, "sites": [["Mn", "2a", 0, 0, 0], ["Co", "2b", 0, 0, 0.5], ["Ga", "4d", 0, 0.5, 0.25]], "relaxed_in": "r²SCAN", "starting_structure": "a calculated one from the Alexandria database"}, "ground_state": {"method": "r²SCAN", "program": "dft", "energy_above_hull_meV_per_atom": 50}, "notes_on_the_results": {"notes": ["By their coarse meshes of k-points, the list's energies can be several meV off.", "The crystal's relaxation began in space group Fmmm with 4 atoms in the primitive cell, and ended within 0.03 Å of the higher symmetry of space group I4/mmm.", "Spins are parallel out to 2.69 Å, and opposed in all of the Co–Mn pairs at 3.61 Å and in none of the Co–Co pairs at 3.80 Å. The spins form alternating (001) layers, 3.6 Å apart.", "This is the lowest state found from 14 collinear starts. The list's distances and energies, per Mn or Co atom, are from rougher runs with fewer k-points, on the structure relaxed from parallel spins. With the two compared states relaxed and with the full k-points, this state lies 82 meV per Mn or Co atom below parallel spins. The list leaves out further states, from +37 up."]}}